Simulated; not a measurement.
{"formula": "Ta3Ga2", "space_group": "P4/mbm", "property": "pair of antisites", "of": {"defect": "Ga and Ta on each other's sites", "charge": 0}, "method": {"name": "r²SCAN supercell, relaxed in a fixed cell", "program": "dft", "known_error": "It wasn't checked against measurement; in our tests larger cells changed it by up to 0.52 eV, and may change it by more where the two atoms aren't neighbours or leave their sites."}, "notes": ["Two nearby atoms of unlike elements, from among Ga and Ta, were exchanged in a supercell of 60 atoms that repeats every 9.7 Å, and all atoms were relaxed in the fixed cell.", "An element's sites are numbered in the order in which the structure lists them.", "The values leave out spin–orbit coupling."], "structure": {"cell": {"a": 6.854, "c": 3.495}, "sites": [["Ta", "2a", 0, 0, 0], ["Ta", "4h", 0.1753, 0.6753, 0.5], ["Ga", "4g", 0.3744, 0.8744, 0]], "relaxed_in": "r²SCAN", "starting_structure": "a calculated one from the Materials Project"}, "values": {"energy_to_exchange_two_nearby_atoms_eV": 4.42}, "ground_state": {"method": "r²SCAN", "program": "dft", "energy_above_hull_meV_per_atom": 0, "magnetic_order": "none"}, "notes_on_the_results": {"notes": ["The cheapest pair is Ga–Ta1 (2.71 Å), whose exchange takes 4.42 eV.", "The mean distance to the atoms that were nearest to each site goes from 2.66 to 2.73 Å with Ta on Ga's site (2 Ga and 7 Ta, which end at 2.57 to 2.82 Å) and from 2.71 to 2.72 Å with Ga on Ta1's site (1 Ta and 3 Ga).", "A learned potential (PET-OMat) gave DFT its first guesses, and found no other low minimum by pushing the atoms around this pair, leaving aside any in which it goes back. Also relaxed: Ga–Ta2 (2.60 Å), 0.09 eV higher; Ga–Ta2 (2.73 Å), 0.27 eV higher. Part of that comparison is only on the relaxation's coarser k-points."]}, "run_times": {"this_property": ["The learned potential PET-OMat, relaxations of a supercell with an antisite pair (60 atoms, 3 defect positions): 30 s on 16 vCPUs (AMD EPYC).", "r²SCAN relaxation in a fixed cell, 5 runs (60 atoms, 3×3×3 k-mesh): from 46 s (4 steps) to 1.8 min (6 steps) on 16 vCPUs (AMD EPYC), summing to 7.2 min.", "r²SCAN single point, 10 runs (60 atoms): from 91 s to 4.5 min (both of those: 3×3×3 k-mesh, spin-polarised) on 16 vCPUs, summing to 26 min.", "r²SCAN single point, 2 runs (10 atoms): 13 s (162 k-points) and 30 s (900 k-points) on 4 vCPUs (AMD EPYC).", "Together these used 9.0 vCPU-hours.", "Its runs, timed or not, include those on the perfect crystal."]}}